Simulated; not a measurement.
{"formula": "AlSbO4", "space_group": "Pnc2", "property": "elastic stiffness", "method": {"name": "r²SCAN, from the stresses under strains of about 1% with the atoms relaxed, at 0 K", "program": "dft", "known_error": "In our tests of r²SCAN on semiconductors and insulators without moments, the bulk modulus was typically 6% from the measured one (167 crystals), and the shear modulus 4%, mostly too high (57)."}, "notes": ["The constants are the independent ones, in Voigt's notation, with x along a and y in the plane of a and b.", "The first three moduli are a polycrystal's, as Hill's means of Reuss's and Voigt's bounds, and they give the sound speeds and the Debye temperature. The hydrostatic bulk modulus is a single crystal's, in the limit of zero pressure. The minimum conductivity is Cahill's estimate of what vibrations alone would carry in the same solid fully disordered, at high temperature, and isn't the crystal's.", "An elastically stable crystal can still have unstable vibrations.", "The values leave out spin–orbit coupling.", "The remaining notes are on the crystal's structure and ground state.", "The gap in r²SCAN is typically 20 to 30% too narrow, by our tests."], "structure": {"cell": {"a": 4.881, "b": 4.489, "c": 5.518}, "sites": [["Al", "2a", 0, 0, 0], ["Sb", "2b", 0.5, 0, 0.3214], ["O", "4c", 0.1667, 0.2341, 0.2735], ["O", "4c", 0.3201, 0.7258, 0.5472]], "relaxed_in": "r²SCAN", "starting_structure": "a calculated one from the Alexandria database"}, "values": {"bulk_modulus_GPa": 222, "shear_modulus_GPa": 127, "young_modulus_GPa": 320, "poisson_ratio": 0.26, "elastically_stable": true, "elastic_constants_GPa": {"C11": 425, "C12": 146, "C13": 121, "C22": 339, "C23": 167, "C33": 368, "C44": 162, "C55": 117, "C66": 136}, "density_g_per_cm3": 5.84, "hydrostatic_bulk_modulus_GPa": 222, "bulk_modulus_bounds_GPa": [222, 222], "shear_modulus_bounds_GPa": [125, 130], "universal_anisotropy_index": 0.2, "bulk_over_shear_modulus": 1.75, "young_moduli_along_x_y_z_GPa": [353, 242, 280], "linear_compressibilities_along_x_y_z_per_TPa": [1.36, 1.61, 1.54], "longitudinal_sound_speed_km_per_s": 8.18, "transverse_sound_speed_km_per_s": 4.66, "mean_sound_speed_km_per_s": 5.18, "debye_temperature_K": 714, "minimum_lattice_thermal_conductivity_W_per_m_K": 2.1}, "ground_state": {"method": "r²SCAN", "program": "dft", "energy_above_hull_meV_per_atom": 34, "magnetic_order": "none"}, "notes_on_the_results": {"notes": ["The remaining notes are on the crystal's structure and ground state.", "The crystal lies 34 meV per atom above another structure of this formula, one from OQMD in space group I4_1md."]}, "run_times": {"this_property": ["r²SCAN relaxation in a fixed cell for the elastic constants, 6 runs (12 atoms, 160 k-points): from 12 s to 17 s (both of those: 4 steps) on 16 vCPUs (Intel Xeon), summing to 82 s."]}}